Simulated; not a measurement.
{"material": "I4/mmm In(101) on Pmmn Cu₃Sn(100)", "family": "joints between two conductors", "design": {"substrate": "Cu3Sn", "film": "In", "fit": 1}, "method": "One abrupt interface between two stoichiometric slabs in vacuum, at 0 K, with the film strained to the substrate. Indices are on the axes of each space group's standard setting. Each crystal was relaxed beforehand in r²SCAN+rVV10 in VASP. The learned potential PET-MAD ranked its faces and endings, and with D3 chose the arrangement, and but for magnetic metals and some other magnets set the film's thinning and inner displacements and each slab's far face, which DFT holds as they are. r²SCAN+rVV10 in our DFT code (PAW, 480 eV, dipole correction) relaxed up to 6 Å on each side of the interface, and the same atoms of each slab alone, for up to three pairs of endings. The values are those of the pair with the highest work of separation less the cost of its two cuts, which is the potential's less what the bare slabs gain in DFT.", "check_against_measurements": {"summary": "The works were compared with published values for 30 pairs. The 6 pairs of solid elements, whose values rest on estimated surface energies, were 0.27 J/m² off (root mean square), but the 24 of a metal on a carbide, nitride or boride, mostly measured as liquid drops and then raised by 28% (the median by which the solid metals' calculated surface energies exceed their liquids' measured surface tensions), were 1.3 J/m² too high on average, and their differences hardly beat predicting none (1.15 against 1.26 J/m²). The work functions of 41 faces, nearly all of elements, were 0.31 eV off, and 0.11 eV too low on average. Works between other compounds, and the distance, are unchecked. About a fifth of the library was added after this comparison: most of its magnets, ordered alloys and semimetals, every crystal of over 24 atoms, and those with Pr, Nd or a noble gas.", "properties": {"work of separation": {"bar": "missed, with an error in a change of 1.18 J/m², against a bar of 0.45 and 1.44 for predicting no change", "least_change_taken_as_resolved": "1.45 J/m²"}, "contact potential": {"bar": "missed, with an error in a change of 0.41 eV, against a bar of 0.30 and 0.82 for predicting no change", "least_change_taken_as_resolved": "0.45 eV"}}}, "warnings": ["Nothing tests how far the two crystals would react in time, or whether this interface could be grown. Other faces, endings or oxygen contents can give very different values."], "caution": "Some of these results are doubtful; see the notes after them.", "substrate": {"formula": "Cu3Sn", "space_group": "Pmmn", "face": "(100)", "cells_in_the_ending": 1, "outer_planes_before_relaxing": "Cu₃Sn, Cu₃Sn at 2.1 Å", "on_the_relaxed_bare_face": "each element's outermost atom lies at a depth of 0.0 Å for Sn and 0.3 Å for Cu", "bare_work_function_eV": 4.75}, "film": {"formula": "In", "space_group": "I4/mmm", "face": "(101)", "cells_in_the_ending": 1, "outer_planes_before_relaxing": "In, In at 2.7 Å", "note": "The lattice lengths are the unstrained crystal's, and the bare levels the strained film's.", "bare_work_function_eV": 3.85}, "fit": "6 cells of In(101) on 2 of Cu₃Sn(100), with [1-3-1] along [010], in 51.9 Å² and 78 atoms; the film is strained by −4.4% and −5.0% in the plane and +7.1% along its normal", "values": {"work_of_separation_J_per_m2": 1.42, "shortest_distance_across_A": 2.7, "contact_potential_eV": -0.9}, "standard_errors": {}, "definitions": {"work_of_separation_J_per_m2": "The energy to part the interface into two relaxed slabs, with the film still strained.", "shortest_distance_across_A": "The shortest distance between an atom of the substrate and one of the film.", "contact_potential_eV": "The film's work function less the substrate's, on the bare faces that join."}, "search": ["the learned potential PET-MAD, with D3's dispersion, relaxed 32 placings, and has a work of separation of 1.63 J/m² for this one", "Cu₃Sn ends, before relaxing and in one cell of its face, in Cu₃Sn, Cu₃Sn at 2.1 Å"], "other_endings": [], "bonding": "shortest distance across 2.70 Å (In–Cu, the film's atom first); contacts within 1.17 times their covalent radii and 0.7 Å of both atoms' shortest: In–Cu 21.2 per nm² at 2.70–2.98 Å, In–Sn 3.9 per nm² at 3.10–3.17 Å", "structure": {"cell_A": [[0.0, 5.459, 0.0], [-9.513, 0.0, 0.0], [0.0, 0.0, 38.4]], "symbols": "Cu Cu Cu Sn Cu Cu Cu Sn Cu Cu Cu Sn Cu Cu Cu Sn Cu Cu Cu Sn Cu Cu Cu Sn Cu Cu Cu Sn Cu Cu Cu Sn Cu Cu Cu Sn Cu Cu Cu Sn Cu Cu Cu Sn Cu Cu Cu Sn In In In In In In In In In In In In In In In In In In In In In In In In In In In In In In", "substrate_atoms": 48, "positions_from_the_learned_potential_A": [[-0.94, 0.0, 7.0], [-3.13, 1.41, 7.0], [-3.13, 4.05, 7.0], [-0.77, 2.73, 6.66], [-3.89, 2.73, 9.07], [-1.6, 1.42, 9.05], [-1.6, 4.04, 9.05], [-3.98, 0.0, 9.06], [-0.96, 5.46, 11.17], [-3.12, 1.39, 11.19], [-3.12, 4.07, 11.18], [-0.75, 2.73, 11.22], [-3.79, 2.73, 13.32], [-1.63, 1.33, 13.31], [-1.63, 4.13, 13.31], [-4.01, 0.0, 13.31], [-0.91, 0.0, 15.46], [-3.11, 1.38, 15.42], [-3.11, 4.09, 15.42], [-0.75, 2.73, 15.4], [-3.84, 2.74, 17.49], [-1.61, 1.4, 17.56], [-1.61, 4.08, 17.56], [-3.97, 0.01, 17.55], [-5.69, 0.0, 7.0], [-7.88, 1.41, 7.0], [-7.89, 4.05, 7.0], [-5.52, 2.73, 6.66], [-8.65, 2.73, 9.07], [-6.36, 1.42, 9.05], [-6.36, 4.04, 9.05], [-8.73, 0.0, 9.06], [-5.71, 5.46, 11.17], [-7.87, 1.39, 11.19], [-7.87, 4.07, 11.18], [-5.51, 2.73, 11.22], [-8.53, 2.73, 13.32], [-6.4, 1.33, 13.32], [-6.4, 4.13, 13.32], [-8.76, 0.0, 13.31], [-5.72, 0.01, 15.45], [-7.9, 1.36, 15.46], [-7.89, 4.11, 15.46], [-5.53, 2.74, 15.42], [-8.63, 2.73, 17.54], [-6.35, 1.41, 17.6], [-6.34, 4.06, 17.61], [-8.72, 0.0, 17.7], [-5.23, 2.74, 31.74], [-6.84, 3.63, 28.9], [-5.28, 4.54, 26.05], [-5.1, 2.68, 23.29], [-5.79, 5.45, 20.06], [-8.4, 2.74, 31.74], [-0.5, 3.63, 28.9], [-8.45, 4.54, 26.05], [-8.31, 2.72, 22.9], [-8.68, 0.02, 20.93], [-6.82, 0.01, 31.74], [-8.42, 0.9, 28.9], [-6.86, 1.81, 26.05], [-6.73, 5.42, 23.37], [-7.21, 2.73, 19.89], [-2.06, 2.74, 31.74], [-3.67, 3.63, 28.9], [-2.11, 4.54, 26.05], [-1.99, 2.69, 22.78], [-2.05, 5.46, 19.96], [-0.47, 0.01, 31.74], [-2.08, 0.9, 28.9], [-0.52, 1.81, 26.05], [-0.73, 5.43, 23.48], [-0.77, 2.73, 19.8], [-3.65, 0.01, 31.74], [-5.25, 0.9, 28.9], [-3.69, 1.81, 26.05], [-3.76, 5.41, 22.41], [-4.06, 2.71, 20.14]], "relaxed_positions_A": [[-0.94, 0.0, 7.0], [-3.13, 1.41, 7.0], [-3.13, 4.05, 7.0], [-0.77, 2.73, 6.66], [-3.89, 2.73, 9.07], [-1.6, 1.42, 9.05], [-1.6, 4.04, 9.05], [-3.98, 0.0, 9.06], [-0.96, 5.46, 11.17], [-3.12, 1.39, 11.19], [-3.12, 4.07, 11.18], [-0.75, 2.73, 11.22], [-3.79, 2.73, 13.33], [-1.65, 1.33, 13.32], [-1.65, 4.13, 13.32], [-4.03, 0.0, 13.32], [-0.91, 0.0, 15.49], [-3.1, 1.38, 15.44], [-3.1, 4.09, 15.44], [-0.74, 2.73, 15.43], [-3.87, 2.73, 17.54], [-1.63, 1.39, 17.6], [-1.63, 4.07, 17.6], [-4.0, 0.0, 17.58], [-5.69, 0.0, 7.0], [-7.88, 1.41, 7.0], [-7.89, 4.05, 7.0], [-5.52, 2.73, 6.66], [-8.65, 2.73, 9.07], [-6.36, 1.42, 9.05], [-6.36, 4.04, 9.05], [-8.73, 0.0, 9.06], [-5.71, 5.46, 11.17], [-7.87, 1.39, 11.19], [-7.87, 4.07, 11.18], [-5.51, 2.73, 11.22], [-8.54, 2.73, 13.32], [-6.41, 1.33, 13.32], [-6.41, 4.13, 13.32], [-8.78, 0.0, 13.32], [-5.75, 0.0, 15.47], [-7.9, 1.36, 15.48], [-7.9, 4.11, 15.48], [-5.53, 2.73, 15.44], [-8.66, 2.74, 17.6], [-6.38, 1.41, 17.64], [-6.38, 4.05, 17.64], [-8.74, 0.01, 17.72], [-5.22, 2.7, 32.06], [-6.83, 3.6, 29.22], [-5.27, 4.5, 26.37], [-4.99, 2.68, 23.53], [-5.79, 5.46, 20.2], [-8.4, 2.7, 32.06], [-0.49, 3.6, 29.22], [-8.44, 4.5, 26.37], [-8.21, 2.72, 23.16], [-8.7, 0.01, 21.14], [-6.81, -0.02, 32.06], [-8.42, 0.87, 29.22], [-6.85, 1.77, 26.37], [-6.64, 5.42, 23.64], [-7.29, 2.73, 19.96], [-2.05, 2.7, 32.06], [-3.66, 3.6, 29.22], [-2.1, 4.5, 26.37], [-1.87, 2.69, 22.85], [-2.13, 5.46, 20.06], [-0.47, -0.02, 32.06], [-2.07, 0.87, 29.22], [-0.51, 1.77, 26.37], [-0.68, 5.43, 23.76], [-0.83, 2.73, 19.87], [-3.64, -0.02, 32.06], [-5.25, 0.87, 29.22], [-3.68, 1.77, 26.37], [-3.67, 5.41, 22.66], [-4.16, 2.72, 20.22]], "largest_force_eV_per_A": 0.028}, "notes_on_the_results": {"warnings": ["The calculated cell of In differs in shape from its measured one by over 5%, so the fit and the strains may not be the real crystal's."]}, "run_times": ["structure search with the learned potential PET-MAD and D3 (78 atoms): 129 s on 16 vCPUs (AMD EPYC).", "r²SCAN+rVV10 relaxation of a slab in our DFT code, 3 runs (30 to 78 atoms): 32 to 180 s each on 16 vCPUs (AMD EPYC).", "r²SCAN+rVV10 single point of a slab in our DFT code, 3 runs (30 to 78 atoms): 26 to 291 s each on 16 vCPUs (AMD EPYC, Intel Xeon)."]}